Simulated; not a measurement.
{"material": "amorphous SiO₂/largely crystalline HfO₂ with an oxide layer of 50% Lu and 50% Yb", "family": "dipole layers between amorphous silica and largely crystalline hafnia", "design": {"dopant": "Lu", "codopant": "Yb", "share": 50}, "added_cations_1e14_per_cm2": {"Lu": 3.63, "Yb": 3.63}, "method": "Learned potentials made this structure. NEP89 quenched the two films, and PET-MAD relaxed them, and then, with every mass set to 25 u, melted the middle of the stack at 5000 K, held it at 3200 K for 4.5 ps, cooled it to 1400 K in 9 ps and then to 100 K, and relaxed it. r²SCAN in VASP at 420 eV (PAW, Γ point, dipole correction) then relaxed it for up to 12 steps, towards 0.12 eV/Å. Atoms tagged 0 stayed where the potentials put them, and those tagged 2 moved as one body. A threshold shift is the vacuum step of a blank, which is the same stack with a layer of HfO₂, less this stack's. The learned potential is poor for open 4f shells, so it melted Lu in place of Yb, and only the DFT relaxation tells the two apart. There Yb is trivalent, with its 4f electrons held in the core, so their levels are left out of the gap. Our DFT code has no PAW file of Eu, Gd or Yb with 4f in the core, so VASP calculated these cells. The undoped ones are our DFT code's.", "check_against_measurements": "This method missed its check: for six elements, differences between mean shifts were 0.32 V off, where 0.25 was allowed and predicting no change gives 0.44. That supports a large change's direction, and not its size. The other quantities are unchecked. No measured shift was compared for Lu. No measured shift was compared for Yb.", "limits": "There is no silicon channel, gate metal or fixed charge, and the layer was put at the interface by hand. The potentials have no explicit long-range electrostatics. PET-MAD's energies favour large dipoles more than r²SCAN's do, so it probably exaggerates differences between layers. The slab's free faces can set its gap. The melt's height is fixed by an assumed volume for each oxide, which the added thickness mostly repeats.", "note": "This is one small glass. Its step scatters from glass to glass by 0.6 to 1.2 V, depending on the layer, so only the mean of many is a prediction. A state's shares are of its weight inside VASP's PAW spheres, and another division would give other shares.", "zero_of_the_shifts": "The blank only adds HfO₂ to HfO₂, which should shift nothing, yet its vacuum step lies 0.26 ± 0.05 V from that of the stack with no layer, for an unknown cause. So the zero of these shifts is unsure by about that much, and those from the blank were mostly more negative than the measured ones.", "threshold_shift_of_all_cells_V": {"mean": -0.288, "standard_error": 0.083, "cells": 128, "mean_from_the_stack_with_no_layer": -0.023}, "r2SCAN": {"vacuum_step_hafnia_less_silica_eV": -0.458, "slab_gap_eV": 4.304, "highest_filled_state_shares": {"O": 0.91, "Si": 0.0, "Hf": 0.05, "Lu": 0.03, "Yb": 0.02}, "lowest_empty_state_shares": {"O": 0.41, "Si": 0.2, "Hf": 0.04, "Lu": 0.23, "Yb": 0.11}, "threshold_shift_V": -1.066, "largest_force_left_eV_per_angstrom": 1.77, "dopants": {"Lu": {"effective_coordination_number": 4.38, "oxygen_bond_angstrom": 2.149, "share_of_its_oxygens_on_Si": 0.57, "share_of_its_oxygens_on_Hf": 0.43}, "Yb": {"effective_coordination_number": 5.0, "oxygen_bond_angstrom": 2.17, "share_of_its_oxygens_on_Si": 0.37, "share_of_its_oxygens_on_Hf": 0.63}}, "Si_O_Si_bridges": 42, "oxygens_on_one_Si": 12, "O_O_bonds": 0}, "structure_from_the_learned_potentials": {"cell_angstrom": [10.5, 10.5, 29.0], "elements": "O Si Si O O O Si O O O O Si O Si Si O Si Si O O O Si Si O O O O O O O O O Si O O O Si Si O O O Si O O O O Si O Si O Si O O O O Si O O Si Si O O Si Si O O Si O Si O O O Hf O O Hf O O Hf O O O Hf Hf Hf O O Hf O O Hf O O Hf O O O Hf O O O O O O Hf Hf O O O O O O O O O O O Hf Hf O O O O O O Hf Hf O O Hf O O Hf Hf Hf O O O O Hf O Hf Hf Hf Lu O Yb O O O Lu Lu O O O Yb Yb Lu O O O Yb O O", "tags": "11011110011110101111101110110111100101000000001100000110011111001001000012212211222112212211122211111112211121121222122111212212221122222111122111111111111111111111", "positions_angstrom": [[1.791, 2.64, 9.564], [1.595, 8.011, 9.413], [0.545, 3.571, 8.824], [4.689, 4.691, 15.153], [10.482, 4.556, 9.977], [8.452, 2.745, 12.516], [3.132, 2.168, 10.462], [4.433, 6.752, 5.237], [5.133, 9.379, 5.733], [8.355, 9.375, 10.284], [4.887, 5.599, 9.468], [9.93, 6.004, 10.562], [5.755, 5.271, 12.254], [8.955, 9.348, 6.874], [2.467, 9.836, 11.745], [5.259, 4.156, 5.293], [0.714, 3.319, 14.129], [7.073, 9.5, 11.309], [2.108, 4.041, 13.977], [3.825, 3.474, 11.266], [9.412, 5.824, 12.052], [8.358, 6.497, 8.127], [1.862, 1.116, 15.915], [4.504, 1.611, 9.733], [7.279, 0.263, 12.213], [4.256, 7.725, 7.675], [8.625, 6.394, 9.685], [0.508, 2.544, 12.68], [6.817, 6.023, 8.051], [2.758, 0.964, 11.517], [0.8, 2.329, 15.514], [6.872, 8.155, 12.209], [5.748, 0.603, 9.403], [9.848, 2.943, 7.85], [9.446, 10.3, 8.088], [3.625, 8.932, 12.399], [4.066, 5.213, 5.671], [9.672, 1.732, 12.19], [5.896, 3.523, 7.704], [5.955, 1.586, 5.778], [10.474, 4.151, 5.561], [6.244, 3.152, 6.158], [1.408, 8.662, 7.911], [2.59, 8.597, 5.67], [10.284, 9.016, 5.948], [8.441, 7.936, 7.448], [5.455, 3.835, 11.524], [9.693, 1.156, 10.63], [6.064, 0.06, 6.392], [7.864, 3.404, 5.971], [1.165, 8.214, 6.378], [2.559, 4.74, 5.224], [1.379, 4.453, 7.727], [7.336, 1.104, 9.353], [9.601, 0.641, 13.455], [1.242, 4.994, 6.175], [0.971, 6.608, 6.207], [2.615, 6.735, 9.362], [0.164, 9.925, 13.922], [8.757, 0.278, 9.551], [5.74, 9.772, 10.354], [6.443, 3.878, 10.177], [9.262, 3.897, 6.636], [3.867, 6.323, 8.464], [2.131, 9.258, 10.258], [5.434, 0.229, 7.892], [4.122, 8.143, 6.076], [0.386, 7.282, 10.216], [6.134, 4.733, 8.765], [9.126, 5.378, 7.277], [7.634, 10.082, 6.235], [3.843, 5.244, 7.27], [2.079, 4.84, 19.619], [5.506, 7.724, 21.96], [5.505, 10.447, 21.766], [8.792, 10.493, 19.623], [9.006, 7.723, 21.958], [7.258, 5.237, 23.721], [9.312, 5.28, 16.146], [0.199, 3.788, 19.867], [9.008, 10.447, 21.767], [0.255, 2.797, 23.771], [9.006, 3.944, 23.348], [9.024, 4.92, 19.664], [5.486, 6.137, 16.101], [3.755, 5.238, 23.721], [9.004, 2.473, 21.958], [3.664, 7.694, 18.58], [3.755, 8.046, 23.773], [7.256, 2.796, 23.776], [7.238, 2.62, 17.633], [7.187, 1.121, 20.201], [7.719, 5.868, 15.041], [9.007, 9.194, 23.35], [0.257, 8.046, 23.772], [0.257, 10.488, 23.723], [0.283, 0.813, 19.964], [0.338, 7.375, 18.188], [2.118, 6.301, 18.267], [8.837, 6.255, 18.055], [7.342, 3.821, 19.52], [7.335, 6.362, 20.141], [9.199, 3.841, 17.576], [0.255, 5.238, 23.721], [2.007, 3.944, 23.348], [7.425, 7.689, 18.478], [3.988, 7.397, 16.523], [6.918, 7.979, 16.54], [7.256, 10.486, 23.723], [3.828, 6.358, 20.143], [3.909, 3.872, 19.752], [9.008, 5.197, 21.764], [1.878, 0.938, 17.568], [2.007, 10.446, 21.766], [5.507, 5.198, 21.765], [5.507, 2.473, 21.96], [5.703, 1.34, 18.012], [5.507, 3.944, 23.348], [7.256, 6.609, 22.247], [5.584, 4.047, 17.67], [4.918, 9.334, 17.971], [1.78, 8.809, 18.42], [2.007, 2.472, 21.958], [5.614, 6.563, 18.272], [3.756, 2.797, 23.774], [3.756, 1.357, 22.249], [5.601, 4.987, 19.601], [7.257, 8.045, 23.775], [2.005, 5.197, 21.765], [2.006, 9.193, 23.349], [7.32, 2.688, 15.692], [3.726, 9.163, 20.078], [0.255, 6.608, 22.247], [5.507, 9.194, 23.35], [0.255, 1.358, 22.248], [2.006, 7.724, 21.956], [3.756, 10.488, 23.724], [2.0, 3.582, 18.026], [9.339, 8.781, 18.594], [2.156, 10.383, 19.614], [1.101, 9.723, 12.618], [7.255, 1.358, 22.249], [3.756, 6.609, 22.247], [5.445, 10.485, 19.583], [5.078, 9.22, 15.914], [3.396, 1.554, 15.539], [7.216, 1.445, 13.921], [5.743, 2.795, 12.788], [7.08, 9.217, 19.671], [6.646, 10.131, 14.873], [7.667, 8.308, 14.44], [8.05, 4.739, 13.123], [0.165, 6.627, 16.355], [8.796, 1.256, 18.083], [5.496, 7.473, 14.468], [3.943, 3.164, 14.112], [0.223, 2.408, 18.216], [4.977, 7.311, 12.498], [9.896, 4.239, 14.481], [3.672, 1.213, 19.876], [1.239, 10.338, 15.128], [3.896, 2.617, 18.012], [0.175, 6.398, 20.016], [9.704, 8.746, 14.361]]}, "structure_after_r2SCAN": {"cell_angstrom": [10.5, 10.5, 29.0], "elements": "O Si Si O O O Si O O O O Si O Si Si O Si Si O O O Si Si O O O O O O O O O Si O O O Si Si O O O Si O O O O Si O Si O Si O O O O Si O O Si Si O O Si Si O O Si O Si O O O Hf O O Hf O O Hf O O O Hf Hf Hf O O Hf O O Hf O O Hf O O O Hf O O O O O O Hf Hf O O O O O O O O O O O Hf Hf O O O O O O Hf Hf O O Hf O O Hf Hf Hf O O O O Hf O Hf Hf Hf Lu O Yb O O O Lu Lu O O O Yb Yb Lu O O O Yb O O", "tags": "11011110011110101111101110110111100101000000001100000110011111001001000012212211222112212211122211111112211121121222122111212212221122222111122111111111111111111111", "positions_angstrom": [[1.753, 2.616, 9.52], [1.608, 8.02, 9.414], [0.545, 3.571, 8.824], [4.542, 5.036, 14.718], [10.498, 4.587, 9.953], [8.313, 2.797, 12.278], [3.086, 2.192, 10.411], [4.433, 6.752, 5.237], [5.133, 9.379, 5.733], [8.263, 9.394, 10.162], [4.887, 5.599, 9.468], [9.938, 6.025, 10.553], [5.656, 5.239, 12.148], [8.955, 9.348, 6.874], [2.419, 9.891, 11.739], [5.259, 4.156, 5.293], [0.595, 3.553, 13.856], [6.995, 9.391, 11.194], [1.998, 4.256, 13.728], [3.74, 3.532, 11.181], [9.39, 5.861, 12.022], [8.358, 6.497, 8.127], [1.753, 1.319, 15.567], [4.471, 1.691, 9.672], [7.326, -0.103, 12.318], [4.256, 7.725, 7.675], [8.64, 6.416, 9.672], [0.416, 2.774, 12.407], [6.817, 6.023, 8.051], [2.732, 1.005, 11.477], [0.674, 2.506, 15.181], [6.666, 7.979, 11.857], [5.722, 0.689, 9.377], [9.848, 2.943, 7.85], [9.446, 10.3, 8.088], [3.547, 9.078, 12.557], [4.066, 5.213, 5.671], [9.615, 1.886, 12.018], [5.896, 3.523, 7.704], [5.955, 1.586, 5.778], [10.474, 4.151, 5.561], [6.244, 3.152, 6.158], [1.408, 8.662, 7.911], [2.59, 8.597, 5.67], [10.284, 9.016, 5.948], [8.441, 7.936, 7.448], [5.399, 3.822, 11.395], [9.66, 1.185, 10.52], [6.064, 0.06, 6.392], [7.864, 3.404, 5.971], [1.165, 8.214, 6.378], [2.559, 4.74, 5.224], [1.379, 4.453, 7.727], [7.31, 1.172, 9.311], [9.577, 0.843, 13.292], [1.242, 4.994, 6.175], [0.971, 6.608, 6.207], [2.622, 6.73, 9.368], [0.022, 10.049, 13.744], [8.714, 0.308, 9.49], [5.676, 9.899, 10.363], [6.457, 3.856, 10.127], [9.262, 3.897, 6.636], [3.867, 6.323, 8.464], [2.244, 9.224, 10.258], [5.434, 0.229, 7.892], [4.122, 8.143, 6.076], [0.397, 7.311, 10.216], [6.134, 4.733, 8.765], [9.126, 5.378, 7.277], [7.634, 10.082, 6.235], [3.843, 5.244, 7.27], [1.928, 5.207, 19.13], [5.352, 8.065, 21.434], [5.35, 10.788, 21.24], [8.626, 10.846, 19.111], [8.851, 8.064, 21.432], [7.103, 5.578, 23.195], [9.213, 5.663, 15.758], [0.063, 4.131, 19.375], [8.854, 10.787, 21.241], [0.1, 3.137, 23.245], [8.851, 4.285, 22.822], [8.89, 5.243, 19.185], [5.36, 6.424, 15.802], [3.6, 5.579, 23.195], [8.849, 2.814, 21.432], [3.488, 8.06, 18.088], [3.6, 8.387, 23.247], [7.101, 3.136, 23.25], [7.114, 2.994, 17.201], [7.041, 1.465, 19.683], [7.582, 6.08, 14.668], [8.852, 9.534, 22.824], [0.102, 8.386, 23.247], [0.102, 10.829, 23.198], [0.123, 1.166, 19.455], [0.195, 7.73, 17.724], [1.961, 6.67, 17.805], [8.762, 6.587, 17.606], [7.183, 4.183, 19.037], [7.202, 6.698, 19.643], [9.044, 4.181, 17.135], [0.1, 5.579, 23.195], [1.852, 4.284, 22.822], [7.336, 8.011, 18.017], [3.801, 7.66, 16.08], [6.846, 8.113, 16.147], [7.101, 10.827, 23.197], [3.646, 6.712, 19.653], [3.769, 4.251, 19.248], [8.853, 5.538, 21.238], [1.8, 1.282, 17.203], [1.852, 10.787, 21.24], [5.352, 5.538, 21.239], [5.352, 2.813, 21.435], [5.561, 1.784, 17.561], [5.352, 4.285, 22.822], [7.101, 6.949, 21.722], [5.482, 4.53, 17.167], [4.521, 9.816, 17.328], [1.595, 9.16, 17.987], [1.852, 2.813, 21.432], [5.422, 7.011, 17.896], [3.601, 3.137, 23.248], [3.601, 1.698, 21.723], [5.452, 5.382, 19.126], [7.102, 8.386, 23.249], [1.85, 5.538, 21.239], [1.851, 9.534, 22.823], [7.172, 2.983, 15.228], [3.616, 9.524, 19.567], [0.1, 6.948, 21.721], [5.352, 9.535, 22.824], [0.1, 1.698, 21.722], [1.851, 8.065, 21.431], [3.601, 10.828, 23.198], [1.854, 3.947, 17.538], [9.191, 9.121, 18.148], [2.019, 10.729, 19.137], [0.967, 9.775, 12.45], [7.1, 1.699, 21.724], [3.601, 6.949, 21.721], [5.26, 10.833, 19.006], [4.518, 9.525, 15.244], [3.258, 1.707, 15.08], [7.1, 1.514, 13.724], [5.647, 2.708, 12.565], [6.875, 9.613, 19.034], [6.292, 10.349, 14.693], [7.417, 8.591, 14.11], [7.906, 4.817, 12.978], [0.087, 6.98, 15.902], [8.648, 1.61, 17.574], [5.373, 7.723, 14.143], [3.842, 3.418, 13.788], [0.085, 2.751, 17.741], [4.784, 7.261, 12.316], [9.775, 4.419, 14.237], [3.523, 1.577, 19.394], [1.14, 10.469, 14.913], [3.75, 2.981, 17.593], [0.031, 6.73, 19.537], [9.481, 8.964, 14.207]]}, "run_times": ["melt and quench of 2 cells with the learned potential PET-MAD, 64 runs (164 atoms): 2,031 to 5,452 s each on 4 vCPUs (AMD EPYC, Intel Xeon).", "r²SCAN relaxation in VASP, 128 runs (164 atoms): 2,058 to 8,592 s each on 16 vCPUs (AMD EPYC, Intel Xeon).", "HSE06 single point in VASP, 4 runs (164 atoms): 1,301 to 2,022 s each on 16 vCPUs (AMD EPYC, Intel Xeon)."]}